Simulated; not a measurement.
{"formula": "BaSb2B2O7", "space_group": "R32", "property": "Seebeck coefficient against doping and temperature", "of": {"carriers": "electrons"}, "method": {"name": "Boltzmann equation at a constant relaxation time, on HSE06's bands with spin–orbit coupling, as our own script fitted them to its levels and r²SCAN's", "program": "The DFT code and BoltzTraP2 26.3.1", "known_error": "In our only tests with gaps over 1 eV in r²SCAN, on three oxides and TiCoSb, whose gaps reach 2.2 eV, it fell short of all 14 measured coefficients, typically by a third."}, "notes": ["BoltzTraP2 interpolated the bands from 187 k-points that symmetry leaves distinct, and misses further points near the edges by about 1 meV.", "Each mass is that of one parabolic band with as many electrons and the same conductivity or Seebeck coefficient.", "While one sign of carrier conducts, the coefficient depends on how the relaxation time changes with energy, and not on its length. The second set of values has scattering in proportion to the density of states, which in doped crystals missed measurements by more, nearly always falling short, and sometimes had the wrong sign.", "The highest power factor is sought among the dopings of 10¹⁷ to 10²¹ per cm³ that give the coefficient the carriers' own sign, and leave the Fermi level within 0.5 eV of the gap.", "Doping only moves the Fermi level in the static crystal's bands, which is crude at 10²¹ per cm³. Phonon drag and polarons are left out, and whether the crystal can be so doped or so heated isn't calculated.", "The remaining notes are on the crystal's structure and ground state.", "The gap in r²SCAN is typically 20 to 30% too narrow, by our tests."], "caution": "Some of these results are doubtful; see the notes after them.", "structure": {"cell": {"a": 5.102, "c": 22.035}, "sites": [["Ba", "3a", 0, 0, 0], ["Sb", "6c", 0, 0, 0.209], ["B", "6c", 0, 0, 0.4337], ["O", "3b", 0, 0, 0.5], ["O", "18f", 0.0282, 0.5672, 0.0749]], "relaxed_in": "r²SCAN", "starting_structure": "a calculated one, made by putting other elements into a structure from the Materials Project or the Crystallography Open Database and relaxing it with the learned potential PET-OMat"}, "values": {"net_doping_per_cm3": [1e+18, 1e+19, 1e+20, 1e+21], "seebeck_coefficient_microvolt_per_K": {"300 K": [-588, -390, -192, -36], "600 K": [-648, -450, -252, -71], "900 K": [-684, -486, -288, -100]}, "seebeck_coefficient_with_scattering_by_density_of_states_microvolt_per_K": {"300 K": [-581, -382, -187, -30], "600 K": [-640, -442, -244, -58], "900 K": [-671, -473, -274, -78]}, "seebeck_coefficient_by_axis_microvolt_per_K": {"a": {"300 K": [-588, -390, -192, -36], "600 K": [-648, -450, -252, -71], "900 K": [-684, -486, -288, -100]}, "c": {"300 K": [-587, -389, -192, -38], "600 K": [-651, -452, -255, -82], "900 K": [-697, -499, -302, -130]}}, "conductivity_over_relaxation_time_1e18_per_ohm_m_s": {"300 K": [0.043, 0.43, 4.3, 39], "600 K": [0.042, 0.42, 4.1, 38], "900 K": [0.04, 0.4, 4.0, 36]}, "conductivity_over_relaxation_time_by_axis_1e18_per_ohm_m_s": {"a": {"300 K": [0.064, 0.64, 6.4, 58], "600 K": [0.062, 0.62, 6.2, 57], "900 K": [0.06, 0.6, 5.9, 54]}, "c": {"300 K": [0.00046, 0.0046, 0.045, 0.42], "600 K": [0.00044, 0.0044, 0.044, 0.42], "900 K": [0.00044, 0.0044, 0.044, 0.44]}}, "fermi_level_above_the_conduction_band_bottom_eV": {"300 K": [-0.12, -0.06, 0.01, 0.19], "600 K": [-0.29, -0.17, -0.04, 0.19], "900 K": [-0.46, -0.28, -0.1, 0.18]}, "conductivity_mass_in_electron_masses": {"300 K": [0.65, 0.65, 0.66, 0.73], "600 K": [0.68, 0.68, 0.68, 0.74], "900 K": [0.71, 0.71, 0.71, 0.77]}, "seebeck_mass_in_electron_masses": {"300 K": [2.1, 2.1, 1.9, 1.2], "600 K": [1.7, 1.7, 1.6, 1.2], "900 K": [1.5, 1.5, 1.4, 1.2]}, "highest_power_factor_over_relaxation_time_1e10_W_per_m_K2_s": {"300 K": 16, "600 K": 31, "900 K": 45}, "doping_at_that_power_factor_per_cm3": {"300 K": 1e+20, "600 K": 3e+20, "900 K": 4e+20}, "seebeck_coefficient_at_that_power_factor_microvolt_per_K": {"300 K": -170, "600 K": -171, "900 K": -171}, "gap_of_these_bands_eV": 3.58}, "ground_state": {"method": "r²SCAN", "program": "dft", "energy_above_hull_meV_per_atom": 8, "magnetic_order": "none"}, "notes_on_the_results": {"notes": ["The bands are r²SCAN's, corrected by a fit to HSE06's own levels at 48 k-points. Near the edges the fit misses a point that is left out of it by about 1 meV, on average.", "The bands have a gap of 3.58 eV, against a gap of 2.95 eV in r²SCAN with spin–orbit coupling.", "Within 0.3 eV of their bottom, the conduction bands have minima at a point near k = (0.33, 0.35, 0.27) (2 valleys). Here k is in the reciprocal axes of the conventional cell. Valleys with a barrier of under 15 meV between them count as one.", "The values without an axis are for grains of all orientations side by side. It can conduct under 5% as well along c as it does at best, so the coefficient there is of little use."]}, "run_times": {"this_property": ["r²SCAN+SOC single point with band energies, 4 runs (12 atoms, 64 k-points): from 7 s (bands at 17 k-points) to 16 s (bands at 78 k-points) on 16 vCPUs (AMD EPYC), summing to 49 s.", "r²SCAN+SOC single point with band energies (12 atoms, 64 k-points, bands at 5 k-points): 18 s on 4 vCPUs (Intel Xeon).", "Gaussian-process model of a hybrid's correction to the bands, 3 runs: 1 to 2 s each on 4 vCPUs (AMD EPYC), summing to 4 s.", "HSE06+SOC single point with band energies, 2 runs (12 atoms, 25 k-points, light settings): 1.7 min (bands at 19 k-points) and 1.8 min (bands at 24 k-points) on 16 vCPUs (AMD EPYC).", "BoltzTraP2, band interpolation and Boltzmann transport (12 atoms, 10 bands, 187 irreducible k-points): 5 s on 4 vCPUs (AMD EPYC).", "BoltzTraP2, band interpolation and search for valleys (12 atoms, 10 bands, 187 irreducible k-points): 2 s on 4 vCPUs (AMD EPYC).", "Together these used 70 vCPU-minutes."]}}